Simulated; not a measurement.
{"formula": "LaMnRuGe2", "space_group": "I-4m2", "property": "orbital make-up of the electronic states", "method": {"name": "r²SCAN, with Löwdin's projections of the states", "program": "our DFT code", "known_error": "In our tests on 61 crystals, our DFT code and VASP agreed within 0.05 eV on a centre and 1 point on a share nine times in ten, but another choice of orbitals often changes a share by 10 to 60% of itself, and typically moves a centre by 0.1 eV, or by 0.3 for an early metal's d and 0.7 for a metal's p."}, "notes": ["Our DFT code projects the states on free atoms' orbitals, made orthogonal by Löwdin's method, and our own script averages over energy, so counts and shares are approximate.", "A shell's centre is the mean energy of the middle 80% of its filled states, over all its element's atoms, and its marks are the means around their 10% and 90% points. Its count includes its share of the bonds, so a formally empty shell has one too.", "Energies are from the Fermi level, and states are counted down to −12 eV, or −17 for La 5d, Ge 4s and Ge 4p. A shell may have gaps between its marks, so its centre is a mean and needn't be a level. Weight in a distant band can pull a mark far out, and the centre too.", "Densities of states are of both spins, and are converged to about 5%, except beside narrow peaks and in dips. Those at the Fermi level are averaged over about 0.1 eV, so beside a steep edge they take in its tail.", "The rest of the states lies in shells that aren't named, such as most elements' outer s, or in no orbital, as between the atoms. Most metals' empty p shells aren't projected on, so their neighbours' counts and shares take in part of that weight.", "The d shell of La is wide enough to take in part of the neighbours' states, so its weight in the filled states and at the Fermi level can be too high.", "The f shell of La is empty in the free atom, so its count is mixed in from other states, and its weight in the filled states and at the Fermi level depends much on the projection.", "The remaining notes are on the crystal's structure and ground state.", "r²SCAN can give a metal moments that are too large, or that the real one lacks, and can choose the wrong order."], "values": {"filled_shells": {"La 5d": {"electrons_per_atom": 2.2, "centre_eV": -2.57, "lower_mark_eV": -8.0, "upper_mark_eV": -0.3}, "La 4f": {"electrons_per_atom": 0.2, "centre_eV": -1.87, "lower_mark_eV": -5.2, "upper_mark_eV": -0.3}, "Mn 3d": {"electrons_per_atom": 5.6, "centre_eV": -2.93, "lower_mark_eV": -4.3, "upper_mark_eV": -1.1}, "Ru 4d": {"electrons_per_atom": 7.4, "centre_eV": -2.28, "lower_mark_eV": -4.4, "upper_mark_eV": -0.7}, "Ge 4s": {"electrons_per_atom": 1.4, "centre_eV": -9.09, "lower_mark_eV": -10.1, "upper_mark_eV": -5.4}, "Ge 4p": {"electrons_per_atom": 2.9, "centre_eV": -3.12, "lower_mark_eV": -5.5, "upper_mark_eV": -1.0}}, "states_at_the_fermi_level_per_eV_per_atom": 0.33, "mean_states_per_eV_per_atom_in_ranges_from_the_fermi_level": {"−1.5 to 0 eV": 0.74, "−0.3 to 0 eV": 0.5, "0 to 0.3 eV": 0.28, "0 to 1.5 eV": 0.62}, "shares_at_the_fermi_level_percent": {"Ru 4d": 29, "La 5d": 26, "Ge 4p": 17, "Mn 3d": 15, "La 4f": 3, "Ge 4s": 3, "the rest": 7}, "states_at_the_fermi_level_per_eV_per_atom_of_its_element": {"La 5d": 0.43, "La 4f": 0.051, "Mn 3d": 0.24, "Ru 4d": 0.47, "Ge 4s": 0.022, "Ge 4p": 0.14}}, "structure": {"cell": {"a": 4.141, "c": 10.987}, "sites": [["La", "2a", 0, 0, 0], ["Mn", "2c", 0, 0.5, 0.25], ["Ru", "2d", 0, 0.5, 0.75], ["Ge", "4e", 0, 0, 0.3752]], "relaxed_in": "r²SCAN", "starting_structure": "a calculated one from the Open Quantum Materials Database"}, "ground_state": {"method": "r²SCAN", "program": "our DFT code", "energy_above_hull_meV_per_atom": 17, "magnetic_order": "ferromagnetic"}, "notes_on_the_results": {"notes": ["Within 1.5 eV of the Fermi level the density of states, per eV and atom and averaged over about 0.1 eV, is highest (1.31) at −1.25 eV. It stays above half of that from −1.58 to −0.78 eV, which reaches beyond those 1.5 eV. Within 1.5 eV of the Fermi level it is lowest (0.28) at +0.20 eV."]}, "run_times": {"this_property": ["Our DFT code, r²SCAN single point with density of states (5 atoms, 9×9×9 k-mesh, 17×17×17 k-mesh for the density of states, spin-polarised): 44 s on 16 vCPUs (AMD EPYC)."]}}